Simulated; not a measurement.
{"formula": "CuAg7Zn4", "space_group": "P-1", "property": "plasma frequency and Fermi velocity", "method": {"name": "r²SCAN", "program": "The DFT code and BoltzTraP2 26.3.1", "known_error": "In our tests on 28 metals, its plasma frequencies missed the measured ones by 13% in the median and were mostly too high, most of all in the magnets Fe and FeSn, at 1.7 and 2.6 times the measured."}, "notes": ["The sums over the Fermi surface are at 300 K, without spin–orbit coupling. The plasma frequency is Drude's, unscreened. All electrons are taken to have one mean free path λ, which isn't calculated. Correlations that make electrons heavier are left out."], "caution": "Some of these results are doubtful; see the notes after them.", "values": {"plasma_frequency_eV": 7.57, "rms_fermi_velocity_1e5_m_per_s": 11.7, "resistivity_times_mean_free_path_1e-16_ohm_m2": 10.5, "lowest_plasma_frequency_eV": 7.07, "highest_plasma_frequency_eV": 7.93, "resistivity_times_mean_free_path_along_best_axis_1e-16_ohm_m2": 9.4, "resistivity_times_mean_free_path_along_worst_axis_1e-16_ohm_m2": 12.0}, "structure": {"cell": {"a": 5.042, "b": 5.501, "c": 7.126, "alpha": 73.23, "beta": 95.17, "gamma": 94.71}, "sites": [["Cu", "1a", 0, 0, 0], ["Ag", "1c", 0, 0.5, 0], ["Ag", "2i", 0.173, 0.9139, 0.6722], ["Ag", "2i", 0.3612, 0.3555, 0.3604], ["Ag", "2i", 0.4789, 0.2516, -0.0137], ["Zn", "2i", 0.1315, 0.4078, 0.6735], ["Zn", "2i", 0.3119, 0.873, 0.3151]], "relaxed_in": "r²SCAN", "starting_structure": "a calculated one from the Alexandria database"}, "ground_state": {"method": "r²SCAN", "program": "dft", "energy_above_hull_meV_per_atom": 42, "magnetic_order": "none"}, "notes_on_the_results": {"notes": ["The plasma frequency is 7.93 eV at 25° from [11−1], 7.68 at 9° from [101] and 7.07 at 12° from [1−1−1], with a root mean square of 7.57. On their own k-mesh, these sums have 0.25 states per eV and atom at the Fermi level.", "The resistivity times λ is 9.40 × 10⁻¹⁶ Ω m² at 28° from [11−1], 10.4 at 16° from [101] and 12.0 at 5° from [1−1−1], with a harmonic mean of 10.5.", "A check of the slopes at some points suggests that the interpolation makes the plasma frequency about 3% too low.", "The remaining notes are on the crystal's structure and ground state.", "The crystal's relaxation moved far from the starting structure."]}, "run_times": {"this_property": ["r²SCAN single point with band energies, 29 runs (12 atoms, 240 k-points): from 23 s (bands at 854 k-points) to 2.2 min (bands at 320 k-points) on 16 vCPUs, summing to 27 min.", "BoltzTraP2, band interpolation and Boltzmann transport, 3 runs (12 atoms): from 21 s (7 bands, 602 irreducible k-points) to 34 s (7 bands, 1,621 irreducible k-points) on 4 vCPUs (AMD EPYC), summing to 77 s.", "BoltzTraP2, band interpolation and Boltzmann transport, 2 runs (12 atoms, 7 bands): 47 s (4,538 irreducible k-points) and 7.7 min (12,820 irreducible k-points) on 32 vCPUs (AMD EPYC).", "Together these used 12 vCPU-hours."]}}